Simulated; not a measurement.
{"formula": "Hf3Pd2CuZn3", "space_group": "P-62m", "property": "optical response and colour of a metal", "method": {"name": "r²SCAN", "program": "dft", "known_error": "In our tests on 21 metals, its reflectance near 633 nm missed the measured one by 4 percentage points in the median, but by 19 to 28 in copper, TiN and AuAl₂, and in an earlier test by 38 in VN."}, "notes": ["The spectrum is that of independent particles, without local fields or spin–orbit coupling. The free electrons' damping isn't calculated, but taken as 0.1 eV. The transitions between bands are smeared by 0.1 eV, and their lifetimes, which would smooth peaks and dips, are left out.", "A reflectance is a flat surface's at normal incidence, and the colour is that of its mirror reflection in daylight. They and ε are means over polarisations. The film is free-standing and has that mean ε, and the sunlight is AM1.5G. The sphere is far smaller than the wavelength, and a value for a range is a mean over photon energy.", "The lowest plasmon is taken as the first energy at which ε₁ rises through zero with an ε₂ under 2, or under 5 if that zero is sharp. The strongest peak of energy loss can lie far higher. Over 8 eV ε₁ often grazes zero, so the plasmon can be many eV wide, and another zero could have counted. Its energy hasn't been tested against measurement."], "values": {"unscreened_plasma_energy_of_free_electrons_eV": 3.46, "least_unscreened_plasma_energy_over_polarisations_eV": 2.29, "polarisation_of_plasmon_and_onset": "along c", "lowest_plasmon_eV": 14.03, "interband_onset_eV": null, "reflectance_percent": {"450 nm": 53, "550 nm": 58, "633 nm": 57, "650 nm": 58}, "permittivity_at_633_nm": {"ε1": -0.8, "ε2": 23}, "interband_ε2": {"0.5 eV": 60, "0.75 eV": 42, "1 eV": 30, "1.25 eV": 25, "1.5 eV": 28, "2 eV": 23, "3 eV": 13, "5 eV": 8.4}, "plasmonic_quality_−ε1/ε2_at_633_nm": 0.03, "colour_CIELAB": {"L*": 80, "a*": -3, "b*": 4, "C*": 5}, "sunlight_absorbed_by_an_opaque_piece_percent": 41, "daylight_through_a_10_nm_film_percent": 20, "width_of_hyperbolic_range_eV": 0.0, "absorption_of_a_small_sphere_in_water_um2_per_um3": {"400 to 700 nm": 15, "700 to 1350 nm": 4.9}, "mean_interband_ε2_from_800_to_2500_nm": 34}, "structure": {"cell": {"a": 7.123, "c": 3.377}, "sites": [["Hf", "3f", 0.4002, 0, 0], ["Pd", "2d", "1/3", "2/3", 0.5], ["Cu", "1a", 0, 0, 0], ["Zn", "3g", 0.7433, 0, 0.5]], "relaxed_in": "r²SCAN", "starting_structure": "a calculated one from the Alexandria database"}, "ground_state": {"method": "r²SCAN", "program": "dft", "energy_above_hull_meV_per_atom": 9, "magnetic_order": "none"}, "notes_on_the_results": {"notes": ["The free electrons' plasma energy is 3.46 eV (2.3 across c and 5.0 along c). The plasmon is given for light polarised along c, where the crystal conducts best. That polarisation's ε₁ first rises through zero at 1.31 eV, but with an ε₂ of 19 that is too damped to count as a plasmon. The lowest zero that is sharp, or has little loss, is the plasmon at 14.03 eV.", "For light polarised along c, the ε₂ of the transitions between bands is already over 1 at 0.3 eV, the lowest energy that is looked at, so no onset is given. A clear window, in which it stays under 1 just above the plasmon, is looked for only where the plasmon lies under 5 eV.", "At 633 nm, by axis, ε is 1.4 + 24i across c and −5.1 + 22i along c. Depending on the polarisation, it reflects 55% across c and 60% along c, a contrast of 5 points.", "The absorption of a small sphere of it in water has no strong, clear peak between 0.5 and 5 eV, but rises to 54 μm² per μm³ by 5 eV. The sphere's plasmon needs ε₁ near −3.5 and a small ε₂.", "From 4.41 eV to 5.20 eV, ε₁ is negative for one polarisation and positive for another, and that is the widest of several such stretches. But to count as hyperbolic it has to be larger in size than ε₂ in both, and no such range is 0.05 eV wide. Within that stretch it comes nearest at 4.69 eV, where ε is 1.2 + 8.5i across c and −1.5 + 10i along c."]}, "run_times": {"this_property": ["r²SCAN single point with independent-particle optics (9 atoms, 468 k-points, 157 bands, k·p interpolation between the k-points): 3.4 min on 4 vCPUs (Intel Xeon)."]}}